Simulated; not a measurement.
{"formula": "LaFe9Al2", "space_group": "P4/mbm", "property": "relaxed structure and formation energy", "method": {"name": "r²SCAN", "program": "dft", "known_error": "On magnetic metals in our tests, it missed measured formation enthalpies by 0.08 eV per atom and volumes by 2% on average. Its competing phases and elements may have used any of our builds. Put on one zero, their energies agreed within 0.13 meV per atom in nine of ten, but about one magnetic run in fifty ended in another state."}, "notes": ["A learned potential took the relaxation's first steps, and DFT finished it. No distortion of lower symmetry was looked for, except any that an order of spins or orbitals brings, so the crystal may be unstable against one.", "The hull is built from a list of measured and predicted phases of these elements, in the same method. Most of those were relaxed by a learned potential and then loosely by DFT, which in a few left the potential's cell as it was.", "In our tests the cohesive energies of 22 transition metals missed by 0.4 eV per atom on average, and a compound carries its elements' errors in proportion.", "The states at the Fermi level are averaged over about 0.1 eV.", "A label such as Fe1 counts that element's sites, in the structure's order.", "The formation energy is relative to double hcp La, ferromagnetic bcc Fe and fcc Al.", "Our list of phases has no other structure of this formula, so none was compared.", "r²SCAN puts the magnetic metals Cr, Fe and Co too low in energy beside many of their compounds, so one that has been made can seem unstable, most of all where that element is among its competing phases. In our tests, the formation energies of CoSb, Co₂P, Zr₂Co, HfCo₂, FeGe, FeSi and Cr₃Si lay about 0.1 to 0.2 eV per atom above measured ones, but those of Pt's alloys with Cr or Fe (CrPt₃, FePt, FePt₃ and Fe₃Pt) lay about as far below.", "r²SCAN can give a metal moments that are too large, or that the real one lacks, and can choose the wrong order."], "structure": {"cell": {"a": 8.412, "c": 4.885}, "sites": [["La", "2a", 0, 0, 0], ["Fe", "2c", 0, 0.5, 0.5], ["Fe", "8j", 0.0687, 0.2172, 0.5], ["Fe", "8k", 0.1764, 0.6764, 0.2507], ["Al", "4g", 0.3814, 0.8814, 0]], "relaxed_in": "r²SCAN", "before_relaxation": {"source": "a calculated one from the Alexandria database", "space_group": "P4/mbm", "cell": {"a": 8.243, "c": 4.787}, "sites": [["La", "2a", 0, 0, 0], ["Fe", "2c", 0, 0.5, 0.5], ["Fe", "8j", 0.0687, 0.2178, 0.5], ["Fe", "8k", 0.1759, 0.6759, 0.2402], ["Al", "4g", 0.3817, 0.8817, 0]]}}, "values": {"formation_energy_eV_per_atom": -0.017, "energy_above_hull_meV_per_atom": 129, "cohesive_energy_eV_per_atom": 4.44, "band_gap_eV": 0.0, "states_at_fermi_level_per_eV_per_atom": 0.79, "unenhanced_sommerfeld_coefficient_mJ_per_K2_per_mol_of_atoms": 1.87, "density_g_per_cm3": 6.68, "volume_Å3_per_atom": 14.4, "magnetic_order": "antiferromagnetic", "kind_of_order_is_decided_in_this_method": true, "net_moment_μB_per_formula_unit": 0.0, "dimensions_of_bonding": 3, "is_polar": false, "nearest_neighbours_Å": {"Fe–Fe": 2.43, "Fe–Al": 2.73, "La–Fe": 3.1}, "neighbours": {"La": "16 Fe (8 at 3.10 and 8 at 3.33 Å) and 4 Al at 3.36 Å", "Fe1": "8 Fe (4 at 2.43 and 4 at 2.45 Å) and 4 Al at 2.82 Å [icosahedron]", "Fe2": "8 Fe at 2.45 to 2.71 Å, 2 Al at 2.84 Å and 2 La at 3.10 Å [distorted icosahedron]", "Fe3": "7 Fe at 2.43 to 2.56 Å, 3 Al (1 at 2.73 and 2 at 2.81 Å) and 2 La at 3.33 Å [icosahedron]", "Al": "12 Fe at 2.73 to 2.84 Å, 1 Al at 2.82 Å and 2 La at 3.36 Å"}, "lowest_mixture_of_other_formulas": [{"formula": "Fe5Al", "space_group": "C2/m", "share_of_atoms": 0.5, "formation_energy_eV_per_atom": -0.138, "structure_is_by_analogy": true}, {"formula": "Fe", "share_of_atoms": 0.333}, {"formula": "LaAl", "space_group": "Cmcm", "share_of_atoms": 0.167, "formation_energy_eV_per_atom": -0.466, "structure_is_from": "the Materials Project"}], "energy_above_that_mixture_meV_per_atom": 129}, "run_times": {"relaxation_and_ground_state": ["The learned potential PET-OMat, first guess at the structure, which DFT may not use (24 atoms): 11 s on 4 vCPUs (AMD EPYC).", "r²SCAN single point, 2 runs (24 atoms): 24 s (128 k-points, light settings) and 39 s (45 k-points, spin-polarised) on 4 vCPUs (Intel Xeon).", "r²SCAN single point, 22 runs (spin-polarised): from 10 s (24 atoms, 128 k-points, light settings) to 2.9 min (24 atoms, 300 k-points) on 16 vCPUs, summing to 14 min.", "r²SCAN relaxation, 3 runs (spin-polarised): from 43 s (24 atoms, 128 k-points, 6 steps) to 76 s (48 atoms, 64 k-points, 6 steps) on 16 vCPUs (Intel Xeon), summing to 3.1 min.", "r²SCAN single point, 2 runs (24 atoms, 128 k-points, spin-polarised, light settings): 58 to 97 s each on 16 vCPUs (Intel Xeon).", "r²SCAN single point with band energies (48 atoms, 150 k-points, bands at 58 k-points, spin-polarised): 5.9 min on 16 vCPUs (Intel Xeon).", "Together these used 7.0 vCPU-hours."]}}